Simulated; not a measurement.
{"formula": "Rh2TiGa", "space_group": "I4/mmm", "property": "orbital make-up of the electronic states", "method": {"name": "r²SCAN, with Löwdin's projections of the states", "program": "our DFT code", "known_error": "In our tests on 61 crystals, our DFT code and VASP agreed within 0.05 eV on a centre and 1 point on a share nine times in ten, but another choice of orbitals often changes a share by 10 to 60% of itself, and typically moves a centre by 0.1 eV, or by 0.3 for an early metal's d and 0.7 for a metal's p."}, "notes": ["Our DFT code projects the states on free atoms' orbitals, made orthogonal by Löwdin's method, and our own script averages over energy, so counts and shares are approximate.", "A shell's centre is the mean energy of the middle 80% of its filled states, over all its element's atoms, and its marks are the means around their 10% and 90% points. Its count includes its share of the bonds, so a formally empty shell has one too.", "Energies are from the Fermi level, and states are counted down to −12 eV, or −17 for Ti 3d, Ga 4s and Ga 4p. A shell may have gaps between its marks, so its centre is a mean and needn't be a level. Weight in a distant band can pull a mark far out, and the centre too.", "Densities of states are of both spins, and are converged to about 5%, except beside narrow peaks and in dips. Those at the Fermi level are averaged over about 0.1 eV, so beside a steep edge they take in its tail.", "The rest of the states lies in shells that aren't named, such as most elements' outer s, or in no orbital, as between the atoms. Most metals' empty p shells aren't projected on, so their neighbours' counts and shares take in part of that weight."], "values": {"filled_shells": {"Rh 4d": {"electrons_per_atom": 8.3, "centre_eV": -3.21, "lower_mark_eV": -5.0, "upper_mark_eV": -1.6}, "Ti 3d": {"electrons_per_atom": 2.7, "centre_eV": -2.87, "lower_mark_eV": -5.4, "upper_mark_eV": -0.7}, "Ga 4s": {"electrons_per_atom": 1.2, "centre_eV": -7.61, "lower_mark_eV": -9.0, "upper_mark_eV": -2.1}, "Ga 4p": {"electrons_per_atom": 2.4, "centre_eV": -3.92, "lower_mark_eV": -5.8, "upper_mark_eV": -1.0}}, "states_at_the_fermi_level_per_eV_per_atom": 0.27, "mean_states_per_eV_per_atom_in_ranges_from_the_fermi_level": {"−1.5 to 0 eV": 0.42, "−0.3 to 0 eV": 0.27, "0 to 0.3 eV": 0.32, "0 to 1.5 eV": 0.91}, "shares_at_the_fermi_level_percent": {"Rh 4d": 41, "Ti 3d": 37, "Ga 4p": 15, "Ga 4s": 1, "the rest": 7}, "states_at_the_fermi_level_per_eV_per_atom_of_its_element": {"Rh 4d": 0.22, "Ti 3d": 0.4, "Ga 4s": 0.014, "Ga 4p": 0.16}}, "structure": {"cell": {"a": 4.092, "c": 6.704}, "sites": [["Rh", "4d", 0, 0.5, 0.25], ["Ti", "2a", 0, 0, 0], ["Ga", "2b", 0, 0, 0.5]], "relaxed_in": "r²SCAN", "starting_structure": "a calculated one from the Open Quantum Materials Database"}, "ground_state": {"method": "r²SCAN", "program": "our DFT code", "energy_above_hull_meV_per_atom": 0, "magnetic_order": "none"}, "notes_on_the_results": {"notes": ["Within 1.5 eV of the Fermi level the density of states, per eV and atom and averaged over about 0.1 eV, is highest (1.81) at +1.40 eV. Within 1.5 eV of the Fermi level it is lowest (0.27) at −0.10 eV."]}, "run_times": {"this_property": ["Our DFT code, r²SCAN single point with density of states (4 atoms, 11×11×11 k-mesh, 20×20×20 k-mesh for the density of states): 36 s on 4 vCPUs (AMD EPYC)."]}}